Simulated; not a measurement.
{"formula": "TaNb3V", "space_group": "C2/m", "property": "relaxed structure and formation energy", "method": {"name": "r²SCAN", "program": "dft", "known_error": "On magnetic metals in our tests, it missed measured formation enthalpies by 0.08 eV per atom and volumes by 2% on average. Its competing phases and elements may have used any of our builds. Put on one zero, their energies agreed within 0.13 meV per atom in nine of ten, but about one magnetic run in fifty ended in another state."}, "notes": ["A learned potential took the relaxation's first steps, and DFT finished it. No distortion of lower symmetry was looked for, except any that an order of spins or orbitals brings, so the crystal may be unstable against one.", "The values with spin–orbit coupling rest on a further run, with no atom moved and the spins started along c. All the others leave it out.", "The hull is built from a list of measured and predicted phases of these elements, in the same method. Most of those were relaxed by a learned potential and then loosely by DFT, which in a few left the potential's cell as it was.", "In our tests the cohesive energies of 22 transition metals missed by 0.4 eV per atom on average, and a compound carries its elements' errors in proportion.", "The states at the Fermi level are averaged over about 0.1 eV.", "A label such as Nb1 counts that element's sites, in the structure's order.", "The formation energy is relative to bcc Ta, bcc Nb and bcc V.", "Our list of phases has no other structure of this formula, so none was compared.", "r²SCAN can give a metal moments that are too large, or that the real one lacks, and can choose the wrong order."], "structure": {"cell": {"a": 9.701, "b": 4.652, "c": 8.019, "beta": 106.32}, "sites": [["Ta", "4i", 0.1525, 0, 0.05], ["Nb", "4i", 0.0545, 0, 0.355], ["Nb", "4i", 0.2489, 0, 0.7405], ["Nb", "4i", 0.4517, 0, 0.1535], ["V", "4i", 0.3498, 0, 0.4482]], "relaxed_in": "r²SCAN", "before_relaxation": {"source": "a calculated one from the Alexandria database", "space_group": "C2/m", "cell": {"a": 9.845, "b": 4.615, "c": 7.954, "beta": 105.44}, "sites": [["Ta", "4i", 0.1533, 0, 0.0505], ["Nb", "4i", 0.054, 0, 0.3567], ["Nb", "4i", 0.2497, 0, 0.7374], ["Nb", "4i", 0.4519, 0, 0.1566], ["V", "4i", 0.352, 0, 0.4495]]}}, "values": {"formation_energy_eV_per_atom": 0.023, "energy_above_hull_meV_per_atom": 66, "cohesive_energy_eV_per_atom": 6.36, "band_gap_eV": 0.0, "states_at_fermi_level_per_eV_per_atom": 1.07, "unenhanced_sommerfeld_coefficient_mJ_per_K2_per_mol_of_atoms": 2.51, "density_g_per_cm3": 9.76, "volume_Å3_per_atom": 17.37, "magnetic_order": "antiferromagnetic", "kind_of_order_is_decided_in_this_method": true, "net_moment_μB_per_formula_unit": 0.0, "formation_energy_with_spin_orbit_eV_per_atom": 0.022, "band_gap_with_spin_orbit_eV": 0.0, "states_at_fermi_level_with_spin_orbit_per_eV_per_atom": 1.07, "dimensions_of_bonding": 3, "is_polar": false, "nearest_neighbours_Å": {"Nb–V": 2.75, "Ta–Nb": 2.79}, "neighbours": {"Ta": "10 Nb (7 at 2.79 to 2.89 and 3 at 3.29 to 3.30 Å), 3 Ta (1 at 2.84 and 2 at 3.24 Å) and 1 V at 3.23 Å", "Nb1": "5 V (1 at 2.75, 2 at 2.82 and 2 at 3.28 Å), 7 Nb at 2.81 to 3.23 Å and 2 Ta at 2.86 and 3.30 Å", "Nb2": "3 V (1 at 2.78 and 2 at 2.79 Å), 8 Nb at 2.79 to 3.34 Å and 3 Ta (2 at 2.87 and 1 at 2.89 Å)", "Nb3": "5 Ta (1 at 2.79, 2 at 2.86 and 2 at 3.29 Å), 7 Nb (4 at 2.79 to 2.87 and 3 at 3.29 to 3.34 Å) and 2 V at 2.81 and 3.23 Å", "V": "10 Nb (7 at 2.75 to 2.82 and 3 at 3.23 to 3.28 Å), 3 V (1 at 2.80 and 2 at 3.28 Å) and 1 Ta at 3.23 Å"}, "lowest_mixture_of_other_formulas": [{"formula": "Ta3Nb13", "space_group": "Amm2", "share_of_atoms": 0.45, "formation_energy_eV_per_atom": -0.003, "structure_is_from": "Alexandria"}, {"formula": "TaV2", "space_group": "P6_3/mmc", "share_of_atoms": 0.3, "formation_energy_eV_per_atom": -0.136, "structure_is_by_analogy": true}, {"formula": "TaNb15", "space_group": "Cmmm", "share_of_atoms": 0.25, "formation_energy_eV_per_atom": -0.001, "structure_is_by_analogy": true}], "energy_above_that_mixture_meV_per_atom": 66}, "notes_on_the_results": {"notes": ["The TaV₂ in the mixture lies 15 meV per atom below a measured form, which is in space group Fd-3m (COD 1527465)."]}, "run_times": {"relaxation_and_ground_state": ["The learned potential PET-OMat, first guess at the structure, which DFT may not use (10 atoms): 8 s on 4 vCPUs (AMD EPYC).", "r²SCAN single point, 2 runs (10 atoms): 15 s (200 k-points, light settings) and 23 s (64 k-points, spin-polarised) on 4 vCPUs (Intel Xeon).", "r²SCAN single point, 15 runs (spin-polarised): from 9 s (10 atoms, 200 k-points, light settings) to 52 s (10 atoms, 576 k-points) on 16 vCPUs, summing to 4.8 min.", "r²SCAN relaxation, 4 runs (10 atoms, spin-polarised): from 29 s (240 k-points, 7 steps) to 3.1 min (576 k-points, 5 steps) on 16 vCPUs, summing to 4.9 min.", "r²SCAN single point with band energies (10 atoms, 576 k-points, bands at 314 k-points, spin-polarised): 40 s on 16 vCPUs (AMD EPYC).", "r²SCAN single point with density of states (10 atoms, 98 k-points, 784-point k-mesh for the density of states, spin-polarised): 16 s on 16 vCPUs (AMD EPYC).", "r²SCAN+SOC single point with density of states (10 atoms, 98 k-points, 784-point k-mesh for the density of states): 79 s on 16 vCPUs (AMD EPYC).", "Together these used 3.2 vCPU-hours."]}}